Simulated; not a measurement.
{"formula": "C22H18CuN10O14S4", "space_group": "P-1", "property": "Bader charges", "method": {"name": "r²SCAN+rVV10, with Bader's analysis of the density", "program": "our DFT code", "known_error": "In our tests on over 100 crystals, our DFT code's and VASP's mean charges of an element differed by 0.01 e in the median, and by about 0.3 e at most, in perchlorates, where our DFT code's match a calculation with all the electrons."}, "notes": ["Sites are numbered by element in the order of the structure's list, and are given only where an element's atoms differ by 0.05 e or more.", "A Bader charge is not an oxidation state: in a salt it's usually smaller, and in an alloy it also counts how the atoms share the space.", "Our own script averages the atoms' charges, and gives any maximum of the density on a bond between two like atoms of a non-metal or metalloid to those atoms.", "The remaining notes are on the crystal's structure and ground state.", "Without a U, the gap in r²SCAN+rVV10 of a compound with moments on an open d shell can be several times too narrow.", "r²SCAN+rVV10 can choose the wrong magnetic order, or give one to a crystal that really has none."], "caution": "The crystal's structure or ground state is in some doubt; see the notes after the results.", "values": {"mean_charges_e": {"Cu": 1.25, "C": 0.23, "O": -0.58, "N": -0.09, "H": 0.09, "S": 0.27}, "charges_of_unlike_sites_e": {"C1": 0.29, "C2": 0.95, "C3": 0.26, "C4": 0.04, "C5": 0.31, "C6": 0.45, "C7": 0.05, "C8": 0.24, "C9": 0.01, "C10": -0.08, "C11": 0.03, "O1": -1.17, "O2": -0.48, "O3": -0.48, "O4": -0.51, "O5": -0.48, "O6": -0.51, "O7": -0.45, "N1": -0.82, "N2": 0.36, "N3": -0.72, "N4": 0.35, "N5": 0.36, "H1": 0.15, "H2": 0.18, "H3": 0.09, "H4": 0.08, "H5": 0.09, "H6": 0.04, "H7": 0.04, "H8": 0.09, "H9": 0.05, "S1": 0.32, "S2": 0.22}, "mean_basin_volumes_Å3": {"Cu": 9.7, "C": 8.9, "O": 15.5, "N": 8.9, "H": 5.9, "S": 25.2}}, "structure": {"cell": {"a": 8.105, "b": 9.682, "c": 10.518, "alpha": 110.34, "beta": 100.06, "gamma": 99.56}, "sites": [["Cu", "1a", 0, 0, 0], ["C", "2i", 0.0411, 0.4545, 0.7845], ["C", "2i", 0.0738, 0.2835, 0.9566], ["C", "2i", 0.0779, 0.7496, 0.1544], ["C", "2i", 0.0908, 0.669, 0.2397], ["C", "2i", 0.1093, 0.1784, 0.4189], ["C", "2i", 0.1567, 0.9614, 0.7574], ["C", "2i", 0.1883, 0.4994, 0.8935], ["C", "2i", 0.2042, 0.4142, 0.9734], ["C", "2i", 0.3348, 0.0383, 0.8443], ["C", "2i", 0.4602, 0.2959, 0.501], ["C", "2i", 0.4832, 0.4205, 0.4443], ["O", "2i", 0.0966, 0.2131, 0.0366], ["O", "2i", 0.1076, 0.5013, 0.398], ["O", "2i", 0.1462, 0.6473, 0.7197], ["O", "2i", 0.2466, 0.9091, 0.0821], ["O", "2i", 0.3397, 0.9118, 0.2894], ["O", "2i", 0.4291, 0.602, 0.1404], ["O", "2i", 0.4244, 0.3687, 0.1131], ["N", "2i", 0.0219, 0.9339, 0.8057], ["N", "2i", 0.0255, 0.5396, 0.6957], ["N", "2i", 0.1291, 0.1462, 0.2922], ["N", "2i", 0.231, 0.8651, 0.1776], ["N", "2i", 0.363, 0.4637, 0.0835], ["H", "2i", 0.2063, 0.7009, 0.3225], ["H", "2i", 0.2901, 0.5971, 0.9119], ["H", "2i", 0.3346, 0.0873, 0.9544], ["H", "2i", 0.3929, 0.1277, 0.8134], ["H", "2i", 0.4155, 0.957, 0.8303], ["H", "2i", 0.3704, 0.3981, 0.3596], ["H", "2i", 0.4065, 0.5894, 0.6027], ["H", "2i", 0.4531, 0.1848, 0.4225], ["H", "2i", 0.4346, 0.679, 0.4077], ["S", "2i", 0.1018, 0.8905, 0.5772], ["S", "2i", 0.2712, 0.2731, 0.5715]], "relaxed_in": "r²SCAN+rVV10", "starting_structure": "a measured one from the Crystallography Open Database"}, "ground_state": {"method": "r²SCAN+rVV10", "program": "our DFT code", "energy_above_hull_meV_per_atom": 519, "magnetic_order": "ferromagnetic", "kind_of_order_is_decided_in_this_method": false}, "notes_on_the_results": {"notes": ["The basins leave out 3% of the cell, where the density is under 0.001 electrons per bohr³.", "The remaining notes are on the crystal's structure and ground state.", "Its volume ends 7% smaller than in the measured structure from which it began. The calculation leaves out thermal and zero-point expansion.", "The magnetic order is undecided, since the lowest states are too close to rank with confidence. The spins lie 8.1 Å or more apart and hardly couple, so they would be paramagnetic at all but the lowest temperatures."]}, "run_times": {"this_property": ["Our DFT code, r²SCAN+rVV10 single point with Bader charges (69 atoms, 72 k-points, spin-polarised): 3.6 min on 16 vCPUs (AMD EPYC)."]}}